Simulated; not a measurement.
{"formula": "Y3Fe8Al", "space_group": "R3m", "property": "magnetic moments under pressure", "method": {"name": "r²SCAN, from cells of slightly less and more volume with the shape and atoms relaxed, at 0 K", "program": "dft", "known_error": "In our tests of r²SCAN on three strongly magnetic metals, the net moment's fall with pressure was within 12% of the measured one in two of them, but three times too small in YFe₂, and in 29 crystals whose d ln m/d ln V was 1 or more, another meta-GGA found no magnetic order in half, and typically differed by a factor of two in the rest."}, "notes": ["The remaining notes are on the crystal's structure and ground state.", "r²SCAN puts the magnetic metals Cr, Fe and Co too low in energy beside many of their compounds, so one that has been made can seem unstable, most of all where that element is among its competing phases.", "r²SCAN can give a metal moments that are too large, or that the real one lacks, and can choose the wrong order."], "values": {"log_moment_slope_with_log_volume": 0.91, "hydrostatic_bulk_modulus_GPa": 95.7}, "structure": {"cell": {"a": 5.125, "c": 25.084}, "sites": [["Y", "3a", 0, 0, 0], ["Y", "3a", 0, 0, 0.1271], ["Y", "3a", 0, 0, 0.5066], ["Fe", "3a", 0, 0, 0.3173], ["Fe", "3a", 0, 0, 0.8153], ["Fe", "9b", 0.1641, 0.8359, 0.8994], ["Fe", "9b", 0.1688, 0.8312, 0.3953], ["Al", "3a", 0, 0, 0.6296]], "relaxed_in": "r²SCAN", "starting_structure": "a calculated one from the Alexandria database"}, "ground_state": {"method": "r²SCAN", "program": "dft", "energy_above_hull_meV_per_atom": 96, "magnetic_order": "antiferromagnetic"}, "notes_on_the_results": {"notes": ["With 2% less and more volume (steps of 0.02 in ln V), and the shape and atoms relaxed, in the same magnetic order, the pressure changes by +1.99 and −1.84 GPa, which is a bulk modulus of 95.7 GPa. Each 1% of volume changes a by 0.35% and c by 0.29%.", "The integral of the spin density's size, which is 2.10 μB per atom, changes by −1.85% when squeezed and by +1.78% when stretched, so d ln m/d ln V is 0.91."]}, "run_times": {"this_property": ["r²SCAN relaxation in a fixed cell, 5 runs (24 atoms, 256 k-points, spin-polarised): from 92 s (3 steps) to 2.9 min (2 steps) on 16 vCPUs (Intel Xeon), summing to 11 min."]}}